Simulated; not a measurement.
{"formula": "Ba3(PO4)2", "space_group": "R-3m", "property": "doping limits", "method": {"name": "r²SCAN supercells of the charged native defects, at one k-point, corrected for their size, and set against HSE06's band edges", "program": "VASP 6.6.1, with our DFT code for the band edges and the permittivity, and pydefect 0.10.1 for the correction", "known_error": "Where two crystals' limits differed by 0.75 eV or more, the one with the lower value had reached the higher measured carrier density in 26 of 26 p-type pairs, mostly against three oxides, and 36 of 47 n-type ones, and in wide gaps the limits can be too hopeful by 0.7 eV or more."}, "notes": ["The limits are from vacancies of Ba, P and O; the vacancy of a whole PO₄ ion; interstitial Ba, P and O; the antisites O on Ba, O on P, Ba on O and P on O. Net charges are in brackets, with any spin. With its electrons paired, each is taken at its usual charges, or, if it has none, at growing charges of both signs, up to one that is too great for it, and beyond 4 only as far as its ions' full charges lead. Unpaired electrons are tried where one of those states has a level for them. A listed state needn't be the defect's stable one anywhere in the gap, and at a high charge may include carriers that the host traps beside it. No molecular ion was calculated as an interstitial. The supercell has 52 atoms, and its images lie 9.6 Å apart. There, at one mean-value k-point, away from Γ, VASP relaxed 101 defect structures with PBEsol, and then, with r²SCAN, each defect's best at each charge that it held. A relaxation stops, often at its first step in the second functional, once it is predicted to gain under 4 meV more in the first or 8 meV in the second, and that gain is counted. One that runs out of steps may have up to 50 meV left. The size correction (after Kumagai and Oba) uses a static permittivity of 9.8 to 15.7 by axis.", "A limit is the Fermi level at which the first of these native defects costs nothing, and says nothing of whether a dopant dissolves or is shallow.", "The remaining notes are on the crystal's structure and ground state.", "The gap in r²SCAN is typically 20 to 30% too narrow, by our tests."], "caution": "Some of these results are doubtful; see the notes after them.", "structure": {"cell": {"a": 5.613, "c": 21.063}, "sites": [["Ba", "3a", 0, 0, 0], ["Ba", "6c", 0, 0, 0.2088], ["P", "6c", 0, 0, 0.4075], ["O", "6c", 0, 0, 0.3345], ["O", "18h", 0.1501, 0.8499, 0.5674]], "relaxed_in": "r²SCAN", "starting_structure": "a measured one from the Crystallography Open Database"}, "values": {"host_band_gap_eV": 7.0, "p_type_limit_above_valence_band_eV": 0.87, "n_type_limit_below_conduction_band_eV": 1.76, "growth_for_these_limits": "the best for each doping"}, "ground_state": {"method": "r²SCAN", "program": "our DFT code", "energy_above_hull_meV_per_atom": 0, "magnetic_order": "none"}, "notes_on_the_results": {"notes": ["Aligned by the mean electrostatic potential, HSE06's valence-band top lies 0.82 eV below r²SCAN's, and its conduction-band bottom 0.28 eV above r²SCAN's, whose gap is 5.90 eV with the supercell's settings. The chemical potentials are bounded by the crystal's competing phases, calculated in our DFT code with r²SCAN at 0 K, and by O₂ at 1000 K and 1 bar, with free energies from CODATA and the NIST-JANAF tables. Any lower form of its own formula is ignored.", "p-type limit: 0.87 eV, counted from the valence-band top into the gap. With the Fermi level there, the O vacancy (2+) costs nothing. This is in the growth that favours p-type doping most, with chemical potentials, counted from the elements at 0 K, of −6.66 eV for Ba, −6.09 eV for P and −1.10 eV for O, in equilibrium with O₂ gas at 1000 K and 1 bar and solid Ba₂P₂O₇ from the Materials Project.", "In that growth, with the Fermi level at the valence-band top, the formation energies, in the order in which the donors would pin it, are −1.74 eV for the O vacancy (2+), −2.45 eV for the PO₄ vacancy (3+), −0.22 eV for Ba on O (4+), 2.08 eV for interstitial P (5+), 2.89 eV for interstitial P (4+, spin 1/2), 1.54 eV for the PO₄ vacancy (2+, spin 1/2), 3.98 eV for Ba on O (3+, spin 1/2), 4.68 eV for P on O (3+), 3.53 eV for interstitial Ba (2+), 6.70 eV for O on P (3+), 4.81 eV for O on P (2+, spin 1/2), 6.46 eV for P on O (2+, spin 1/2), 3.24 eV for the O vacancy (+, spin 1/2), 6.81 eV for Ba on O (2+), 8.58 eV for O on P (+), 8.69 eV for P on O (+), 8.85 eV for interstitial Ba (+, spin 1/2) and 12.20 eV for Ba on O (+, spin 1/2). Where a defect costs more at a greater charge, by these energies it never takes that charge with the Fermi level in the gap. For a lower form of Ba on O (4+) and P on O (5+) there is only a rough estimate from PBEsol, by which each would pin the Fermi level later. Around the O vacancy (2+), one O atom nearby moves 1.0 Å towards the site, and then has 2 P at 1.66 to 1.73 Å, while one other O atom moves 0.9 Å towards the site.", "n-type limit: 1.76 eV, counted from the conduction-band bottom into the gap. With the Fermi level there, the Ba vacancy (2−) costs nothing. This is in the growth that favours n-type doping most, with chemical potentials, counted from the elements at 0 K, of −1.19 eV for Ba, −1.38 eV for P and −4.33 eV for O, in equilibrium with solid BaO from the Materials Project and solid Ba₄P₂O from the Materials Project.", "In that growth, with the Fermi level at the conduction-band bottom, the formation energies, in the order in which the acceptors would pin it, are −3.53 eV for the Ba vacancy (2−), −4.12 eV for O on Ba (4−), −3.97 eV for the P vacancy (5−), −4.35 eV for O on P (7−), −1.33 eV for O on Ba (3−, spin 1/2), −0.82 eV for interstitial O (2−), −1.75 eV for O on P (6−, spin 1/2), −1.15 eV for the P vacancy (4−, spin 1/2), 0.30 eV for P on O (3−), 0.12 eV for P on O (−), 0.36 eV for P on O (2−, spin 1/2), 0.84 eV for P on O (4−, spin 1/2), 1.35 eV for O on P (5−), 3.30 eV for O on P (4−, spin 1/2), 2.95 eV for O on Ba (2−), 7.79 eV for Ba on O (4−, spin 1), 5.94 eV for O on P (3−), 7.48 eV for Ba on O (3−, spin 1/2), 2.76 eV for interstitial O (−, spin 1/2), 7.57 eV for Ba on O (2−), 8.99 eV for O on P (2−, spin 1/2), 7.98 eV for Ba on O (−, spin 1/2), 8.30 eV for O on Ba (−, spin 1/2) and 13.19 eV for O on P (−). Where a defect costs more at a greater charge, by these energies it never takes that charge with the Fermi level in the gap. For a lower form of O on P (5−) there is only a rough estimate from PBEsol, by which it would pin the Fermi level later. Around the Ba vacancy (2−), its 10 nearest O (at first 2.65 to 2.92 Å away) move about 0.1 Å outwards.", "HSE06 often falls short in a gap this wide. DD-RSH-CAM, a hybrid whose exact exchange follows the crystal's screening in r²SCAN, puts the band edges 9.1 eV apart, by our DFT code and without spin–orbit coupling. In oxides that is often 0.5 eV or more too wide. With its edges in place of HSE06's, the same defects would give a p-type limit of 2.28 eV and an n-type limit of 2.41 eV. In our tests on four oxides and nitrides, published n-type limits lay within about 0.2 eV of DD-RSH-CAM's, and three p-type ones between the two hybrids'.", "O on Ba (2+), O on Ba (+) and P on O (7+) are left out, since each doesn't hold that charge here, and takes electrons from the valence band or from distant atoms. Whether a defect holds a charge was tested only in PBEsol or r²SCAN, so a state that is left out might be held with the Fermi level between r²SCAN's band edge and HSE06's. A hole or an electron in a wide orbital that is made of a band's own states is taken to move with that band's edge from r²SCAN to HSE06. The formation energies above include that change, which is 1.64 eV for O on P (3+) and 0.28 eV for P on O (2−, spin 1/2)."]}, "run_times": {"this_property": ["Our DFT code, r²SCAN single point (13 atoms, 4×4×4 k-mesh): 9 s on 4 vCPUs (AMD EPYC).", "Our DFT code, HSE06 single point with band energies (13 atoms, 36 k-points, bands at 4 k-points): 43 s on 16 vCPUs (AMD EPYC).", "Our DFT code, r²SCAN single point with band energies (13 atoms, 108 k-points, bands at 4 k-points): 7 s on 4 vCPUs (AMD EPYC).", "Our DFT code, r²SCAN DFPT Γ-point phonons, permittivity and Born charges with their ground state (13 atoms, 4×4×4 k-mesh, further k-points of its own for the field's response): 19 s on 16 vCPUs (AMD EPYC).", "pydefect, finite-size charge corrections, 146 runs: 2 to 4 s each on 4 vCPUs, summing to 6.0 min.", "Our DFT code, r²SCAN DFPT permittivity and Born charges with their ground state (13 atoms, 4×4×4 k-mesh, further k-points of its own for the field's response): 9 s on 16 vCPUs (AMD EPYC).", "Our DFT code, RPA@r²SCAN dielectric matrix at one q-point with its ground state (13 atoms, 4 k-points, 799 empty bands, 150 eV screening cutoff): 12 s on 16 vCPUs (AMD EPYC).", "Our DFT code, DD-RSH-CAM single point (13 atoms, 36 k-points): 22 s on 16 vCPUs (AMD EPYC).", "Our DFT code, DD-RSH-CAM's screened stand-in single point with band energies (13 atoms, 36 k-points, bands at 4 k-points): 52 s on 16 vCPUs (AMD EPYC).", "Its runs, timed or not, include those on the perfect crystal, and any on an element, but not those behind its hull of competing phases."]}}